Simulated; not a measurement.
{"material": "amorphous Ho₀.₇Ti₀.₃O₁.₂N₀.₃ on GaN", "family": "amorphous insulators on GaN and silicon carbide", "design": {"channel": "GaN", "host": "Ho", "guest": "Ti", "share": 0.3, "nitrogen": 0.2}, "what": "one cell of amorphous Ho₀.₇Ti₀.₃O₁.₂N₀.₃", "formula": "Ho28Ti12N12O48", "method": "Quenched from the melt with the learned potential PET-MAD, which also gave the vibrations, and relaxed with its cell in r²SCAN (our DFT code). The gap with vibrations is from one snapshot, so its difference from the gap at rest is noisy. A gap is at Γ. It passes over one filled level for every 20 anions, and up to as many empty ones that are spread over fewer than ten atoms. The optical permittivity is from r²SCAN in VASP.", "check_against_measurements": {"summary": "Barriers for holes were compared with 18 photoemission values from three groups, mostly of simple oxides on GaN. A change of insulator within one group's values was 0.63 eV off, against 1.03 eV for predicting no change, but among the metal oxides alone it was hardly better than predicting no change. Barriers for electrons failed the same check (1.6 eV off, no better than no change), and oxynitrides, the interface's own dipole and the other properties are unchecked.", "properties": {"barrier for holes": {"bar": "missed, with an error in a change of 0.63 eV, where 0.5 was allowed and predicting no change gives 1.03", "least_change_taken_as_resolved": "0.65 eV"}}, "failed": {"barrier for electrons": "an error in a change of 1.63 eV, against a bar of 0.50 and 1.60 for predicting no change"}}, "known_limit": "Against 12 measured cases on GaN and SiC, ten of this method's conduction edges were within about 0.8 eV, as often high as low. MgO's was about 3 eV too low, and that of an oxide of Al and Ti 1.5 eV too high. So a change in the barrier for electrons between insulators was no better than predicting none. Where our DFT code holds a lanthanide's 4f shell in the core, it uses pslibrary's PAW files with an added f projector. That projector was set by agreement with VASP, so a repeat in VASP isn't wholly independent.", "caveats": ["The learned potential treated Ho as Y. DFT has Ho with its 4f shell in the core, so the edges leave out any 4f levels.", "By our own rule, a cell is partly crystallised if its cations' strongest Bragg peak is over half a perfect crystal's. Glassy ones have 0.15 to 0.4 of it, and some lie between.", "The hybrid's gaps of these glasses can miss those of real films by about 2 eV either way. Silica's is 9.9 eV against a measured 8.9 (Afanas'ev and Stesmans, 2000), and MgO's barriers on GaN are 2.3 eV for holes and 0.1 for electrons, against a measured 1.2 and 2.8 (Supardan and colleagues, 2019)."], "quench_ps": 13.8, "partly_crystallised": false, "density_g_cm3": 7.356, "optical_permittivity_zz": 4.6, "gap_ev": {"r2scan": 3.265, "hse06": 4.153, "dielectric_dependent_pbe0": 4.632, "dielectric_dependent_pbe0_with_vibrations": 4.448}, "cations": {"Ho": {"anions_around": 6.571, "median_bond_angstrom": 2.305}, "Ti": {"anions_around": 4.75, "median_bond_angstrom": 1.905}}, "largest_force_left_ev_angstrom": 0.043, "structure_from_learned_potential": {"lattice_angstrom": [[11.231, 0.0, 0.0], [0.0, 11.231, 0.0], [0.0, 0.0, 11.231]], "sites_fractional": [["Ho", 0.9585, 0.8807, 0.1999], ["O", 0.646, 0.355, 0.2054], ["N", 0.415, 0.2677, 0.7517], ["Ti", 0.5048, 0.2332, 0.6143], ["Ho", 0.8647, 0.2084, 0.0934], ["Ho", 0.461, 0.2932, 0.1768], ["Ti", 0.2808, 0.2907, 0.4403], ["Ho", 0.3259, 0.0713, 0.7047], ["O", 0.3248, 0.8545, 0.7473], ["N", 0.3506, 0.1622, 0.5142], ["O", 0.8706, 0.7098, 0.3023], ["Ho", 0.4884, 0.0521, 0.4255], ["O", 0.1056, 0.5016, 0.0645], ["Ti", 0.4089, 0.8675, 0.8879], ["N", 0.3181, 0.752, 0.9771], ["Ho", 0.5281, 0.4515, 0.7689], ["Ho", 0.1226, 0.5106, 0.6292], ["N", 0.1432, 0.24, 0.3613], ["Ho", 0.4088, 0.5258, 0.491], ["Ti", 0.1642, 0.667, 0.366], ["O", 0.6804, 0.5549, 0.8466], ["O", 0.5122, 0.8556, 0.1968], ["Ti", 0.3281, 0.655, 0.8098], ["O", 0.9311, 0.1476, 0.7248], ["Ti", 0.1895, 0.7735, 0.0998], ["Ho", 0.5836, 0.1523, 0.8635], ["O", 0.5493, 0.7887, 0.8337], ["O", 0.072, 0.5255, 0.3698], ["Ho", 0.7608, 0.1453, 0.6274], ["Ho", 0.8307, 0.9437, 0.9062], ["Ho", 0.9533, 0.5605, 0.193], ["O", 0.3206, 0.4064, 0.1054], ["Ti", 0.8183, 0.0455, 0.373], ["O", 0.7572, 0.9727, 0.515], ["Ho", 0.6445, 0.9993, 0.1462], ["Ho", 0.3569, 0.0006, 0.1453], ["O", 0.9515, 0.5237, 0.858], ["Ho", 0.9701, 0.3155, 0.824], ["O", 0.9753, 0.9064, 0.6342], ["N", 0.267, 0.6902, 0.229], ["Ho", 0.6859, 0.7165, 0.2104], ["N", 0.4274, 0.0215, 0.9321], ["O", 0.0447, 0.2421, 0.0108], ["O", 0.1703, 0.1327, 0.8074], ["O", 0.7187, 0.829, 0.0349], ["Ti", 0.6764, 0.5641, 0.4668], ["Ho", 0.4185, 0.7819, 0.3548], ["O", 0.995, 0.6663, 0.6015], ["O", 0.2641, 0.4065, 0.5549], ["N", 0.9673, 0.0012, 0.3594], ["O", 0.932, 0.0214, 0.0673], ["O", 0.5853, 0.4776, 0.5701], ["Ho", 0.8443, 0.6109, 0.7187], ["O", 0.7598, 0.9141, 0.2723], ["O", 0.8362, 0.2085, 0.4495], ["Ho", 0.6289, 0.8773, 0.6464], ["Ho", 0.9757, 0.3486, 0.423], ["O", 0.572, 0.6284, 0.0479], ["O", 0.0327, 0.7255, 0.097], ["O", 0.7172, 0.0125, 0.7689], ["O", 0.7884, 0.5826, 0.1067], ["N", 0.1704, 0.6445, 0.7801], ["O", 0.5249, 0.325, 0.9745], ["O", 0.945, 0.3531, 0.2211], ["O", 0.3695, 0.5173, 0.8964], ["O", 0.0272, 0.9481, 0.8564], ["Ho", 0.1604, 0.0348, 0.4051], ["O", 0.0917, 0.8093, 0.4146], ["Ho", 0.6898, 0.4433, 0.0233], ["Ho", 0.1448, 0.3244, 0.1653], ["O", 0.1743, 0.9987, 0.6019], ["Ho", 0.3086, 0.3111, 0.9168], ["N", 0.1666, 0.9292, 0.1401], ["Ho", 0.1167, 0.0631, 0.9916], ["O", 0.3886, 0.3754, 0.3475], ["O", 0.651, 0.284, 0.7124], ["O", 0.2753, 0.1772, 0.0854], ["Ho", 0.1565, 0.7959, 0.619], ["O", 0.9686, 0.3974, 0.6278], ["O", 0.3302, 0.9635, 0.3411], ["Ti", 0.0434, 0.0285, 0.7172], ["O", 0.1498, 0.4066, 0.8302], ["O", 0.7142, 0.0941, 0.9973], ["O", 0.7768, 0.4406, 0.4022], ["N", 0.5361, 0.0783, 0.6424], ["Ti", 0.7097, 0.2934, 0.3471], ["O", 0.5985, 0.235, 0.4472], ["N", 0.5648, 0.6244, 0.3651], ["Ho", 0.8982, 0.8038, 0.4805], ["O", 0.7404, 0.692, 0.5619], ["O", 0.7876, 0.7639, 0.8194], ["Ho", 0.3855, 0.5877, 0.0867], ["O", 0.5098, 0.8727, 0.4978], ["O", 0.8155, 0.3217, 0.9448], ["N", 0.2688, 0.6699, 0.4893], ["Ti", 0.6625, 0.7118, 0.9245], ["O", 0.751, 0.1506, 0.251], ["O", 0.4165, 0.596, 0.6858], ["Ti", 0.1003, 0.5432, 0.9075], ["O", 0.4995, 0.1104, 0.2269]]}, "structure_after_r2scan": {"lattice_angstrom": [[11.396, -0.219, 0.471], [-0.219, 11.072, -0.015], [0.471, -0.015, 10.988]], "sites_fractional": [["Ho", 0.945, 0.8582, 0.1758], ["O", 0.6604, 0.3501, 0.1988], ["N", 0.4344, 0.276, 0.7527], ["Ti", 0.5529, 0.2499, 0.6179], ["Ho", 0.8602, 0.1987, 0.0935], ["Ho", 0.4718, 0.3055, 0.1735], ["Ti", 0.2693, 0.2913, 0.4433], ["Ho", 0.3427, 0.0843, 0.6956], ["O", 0.3496, 0.8668, 0.7482], ["N", 0.3264, 0.1582, 0.5078], ["O", 0.9614, 0.7131, 0.3171], ["Ho", 0.472, 0.0711, 0.4138], ["O", 0.0918, 0.4817, 0.0728], ["Ti", 0.4273, 0.8723, 0.889], ["N", 0.331, 0.7519, 0.9809], ["Ho", 0.5251, 0.4625, 0.7851], ["Ho", 0.1241, 0.5151, 0.6432], ["N", 0.1318, 0.2383, 0.3686], ["Ho", 0.405, 0.5244, 0.5], ["Ti", 0.1423, 0.6675, 0.3781], ["O", 0.6878, 0.5535, 0.8431], ["O", 0.5007, 0.8433, 0.1964], ["Ti", 0.3315, 0.6596, 0.8158], ["O", 0.9244, 0.1368, 0.7853], ["Ti", 0.1893, 0.766, 0.0919], ["Ho", 0.5958, 0.1633, 0.8721], ["O", 0.5581, 0.7845, 0.8202], ["O", 0.0651, 0.5114, 0.3792], ["Ho", 0.8038, 0.1183, 0.6345], ["Ho", 0.8315, 0.9525, 0.888], ["Ho", 0.95, 0.542, 0.2121], ["O", 0.3174, 0.3956, 0.104], ["Ti", 0.8108, 0.0241, 0.3634], ["O", 0.7636, 0.9461, 0.5153], ["Ho", 0.6332, 0.9919, 0.1411], ["Ho", 0.3392, 0.0136, 0.1385], ["O", 0.9425, 0.5342, 0.8683], ["Ho", 0.972, 0.3229, 0.8377], ["O", 0.9787, 0.027, 0.5797], ["N", 0.2448, 0.6872, 0.2317], ["Ho", 0.6524, 0.7147, 0.2088], ["N", 0.4511, 0.0211, 0.9484], ["O", 0.0418, 0.2363, 0.0133], ["O", 0.1784, 0.1518, 0.8038], ["O", 0.7097, 0.8334, 0.0222], ["Ti", 0.6726, 0.5528, 0.4714], ["Ho", 0.3877, 0.7935, 0.3581], ["O", 0.0029, 0.685, 0.6198], ["O", 0.2548, 0.4018, 0.5686], ["N", 0.9576, 0.9835, 0.3335], ["O", 0.9272, 0.0095, 0.0494], ["O", 0.5763, 0.4565, 0.5803], ["Ho", 0.848, 0.5911, 0.7097], ["O", 0.7532, 0.8888, 0.2577], ["O", 0.8227, 0.1943, 0.4462], ["Ho", 0.6019, 0.891, 0.6291], ["Ho", 0.9689, 0.3396, 0.4351], ["O", 0.5713, 0.6195, 0.0521], ["O", 0.0407, 0.7026, 0.0503], ["O", 0.7031, 0.0041, 0.7639], ["O", 0.7921, 0.5967, 0.1408], ["N", 0.1764, 0.6522, 0.7944], ["O", 0.5475, 0.3419, 0.9753], ["O", 0.9311, 0.3343, 0.2358], ["O", 0.3659, 0.518, 0.9004], ["O", 0.0364, 0.9305, 0.8204], ["Ho", 0.141, 0.0299, 0.423], ["O", 0.1112, 0.8286, 0.451], ["Ho", 0.7046, 0.4588, 0.0274], ["Ho", 0.1387, 0.3121, 0.1689], ["O", 0.1907, 0.9896, 0.6174], ["Ho", 0.2832, 0.3179, 0.9052], ["N", 0.156, 0.9204, 0.1224], ["Ho", 0.1082, 0.0574, 0.982], ["O", 0.385, 0.3792, 0.3461], ["O", 0.6842, 0.2677, 0.7086], ["O", 0.253, 0.1688, 0.0693], ["Ho", 0.1721, 0.7963, 0.6375], ["O", 0.9585, 0.4056, 0.6405], ["O", 0.3144, 0.969, 0.335], ["Ti", 0.0622, 0.0521, 0.7154], ["O", 0.1423, 0.4207, 0.8319], ["O", 0.718, 0.0945, 0.9939], ["O", 0.7804, 0.4401, 0.4008], ["N", 0.5401, 0.0851, 0.6212], ["Ti", 0.7177, 0.2889, 0.3391], ["O", 0.5855, 0.2515, 0.4306], ["N", 0.5629, 0.6195, 0.3795], ["Ho", 0.9165, 0.8101, 0.4873], ["O", 0.7594, 0.669, 0.5522], ["O", 0.8005, 0.7623, 0.8088], ["Ho", 0.3814, 0.583, 0.09], ["O", 0.4937, 0.8879, 0.4792], ["O", 0.8219, 0.3279, 0.9623], ["N", 0.2549, 0.6576, 0.4957], ["Ti", 0.6689, 0.7182, 0.9076], ["O", 0.7368, 0.1293, 0.2508], ["O", 0.4253, 0.6057, 0.6857], ["Ti", 0.0781, 0.5691, 0.93], ["O", 0.4888, 0.118, 0.2105]]}, "run_times": ["r²SCAN and HSE06 on the channel's crystal in our DFT code (4 atoms): 11 s on 16 vCPUs (Intel Xeon).", "melt, quench and vibrations of the glass with PET-MAD, 6 runs (100 atoms): 1,833 to 1,997 s each on 4 vCPUs (AMD EPYC).", "r²SCAN relaxation of the glass in our DFT code, 6 runs (100 atoms): 248 to 917 s each on 16 vCPUs (AMD EPYC, Intel Xeon).", "levels of the glass in our DFT code, once with HSE06 and twice with dielectric-dependent PBE0, 6 runs (100 atoms): 270 to 608 s each on 16 vCPUs (AMD EPYC, Intel Xeon).", "melt and quench of the insulator on the channel with PET-MAD, 10 runs (284 atoms): 1,240 to 1,895 s each on 16 vCPUs (AMD EPYC).", "r²SCAN relaxation of the stack in our DFT code, 10 runs (374 atoms): 400 to 1,281 s each on 16 vCPUs (AMD EPYC, Intel Xeon)."]}